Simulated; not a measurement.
{"material": "amorphous SiO₂/largely crystalline HfO₂ with an oxide layer of 75% Nb and 25% La", "family": "dipole layers between amorphous silica and largely crystalline hafnia", "design": {"dopant": "Nb", "codopant": "La", "share": 25}, "added_cations_1e14_per_cm2": {"La": 1.81, "Nb": 5.44}, "method": "Learned potentials made this structure. NEP89 quenched the two films, and PET-MAD relaxed them, and then, with every mass set to 25 u, melted the middle of the stack at 5000 K, held it at 3200 K for 4.5 ps, cooled it to 1400 K in 9 ps and then to 100 K, and relaxed it. r²SCAN at 500 eV (PAW, Γ point, dipole correction) then relaxed it for up to 12 steps, towards 0.12 eV/Å. Atoms tagged 0 stayed where the potentials put them, and those tagged 2 moved as one body. The undoped stacks' and crystalline oxides' values were calculated beforehand in the DFT code, with the same PAW files. A threshold shift is the vacuum step of a blank, which is the same stack with a layer of HfO₂, less this stack's.", "check_against_measurements": "This method missed its check: for six elements, differences between mean shifts were 0.32 V off, where 0.25 was allowed and predicting no change gives 0.44. That supports a large change's direction, and not its size. The other quantities are unchecked. No measured shift was compared for Nb.", "limits": "There is no silicon channel, gate metal or fixed charge, and the layer was put at the interface by hand. The potentials have no explicit long-range electrostatics. PET-MAD's energies favour large dipoles more than r²SCAN's do, so it probably exaggerates differences between layers. The slab's free faces can set its gap. The melt's height is fixed by an assumed volume for each oxide, which the added thickness mostly repeats.", "note": "This is one small glass. Its step scatters from glass to glass by 0.6 to 1.2 V, depending on the layer, so only the mean of many is a prediction. A state's shares are as the DFT code divides it among the atoms, and another division would give other shares.", "zero_of_the_shifts": "The blank only adds HfO₂ to HfO₂, which should shift nothing, yet its vacuum step lies 0.26 ± 0.05 V from that of the stack with no layer, for an unknown cause. So the zero of these shifts is unsure by about that much, and those from the blank were mostly more negative than the measured ones. This layer's mean shift is negative from the blank and positive from the stack with no layer, so the calculation doesn't show which way it moves a threshold.", "threshold_shift_of_all_cells_V": {"mean": -0.256, "standard_error": 0.071, "cells": 127, "mean_from_the_stack_with_no_layer": 0.009}, "r2SCAN": {"vacuum_step_hafnia_less_silica_eV": 1.031, "slab_gap_eV": 2.454, "highest_filled_state_shares": {"Si": 0.0, "O": 0.95, "Hf": 0.05, "Nb": 0.0, "La": 0.0}, "lowest_empty_state_shares": {"Si": 0.0, "O": 0.3, "Hf": 0.02, "Nb": 0.67, "La": 0.01}, "threshold_shift_V": -1.427, "largest_force_left_eV_per_angstrom": 0.08, "dopants": {"La": {"effective_coordination_number": 6.06, "oxygen_bond_angstrom": 2.471, "share_of_its_oxygens_on_Si": 0.38, "share_of_its_oxygens_on_Hf": 0.54}, "Nb": {"effective_coordination_number": 4.85, "oxygen_bond_angstrom": 1.93, "share_of_its_oxygens_on_Si": 0.16, "share_of_its_oxygens_on_Hf": 0.64}}, "Si_O_Si_bridges": 44, "oxygens_on_one_Si": 8, "O_O_bonds": 0}, "structure_from_the_learned_potentials": {"cell_angstrom": [10.5, 10.5, 31.0], "elements": "Si O O Si Si Si Si O O Si Si O Si O O O O O O Si O O Si O O O O Si O Si O Si O O O O O O Si O O O Si O Si O Si Si O Si O Si Si O O Si O O O O O O O Si O Si O O O O O O O O O O Hf O O O O O O Hf Hf O Hf Hf Hf Hf O Hf O O Hf Hf Hf O O O O O O Hf Hf O O O O O O O Hf O O Hf O O O O O Hf O Hf O O O O O O O Hf O Hf O Hf Hf O O O Hf O Hf Hf O O O O O O O O Nb O Nb O Nb O O O O Nb Nb La O La O O Nb O", "tags": "11100111110010101000110110011010100010101011100001110010100110110111010111121121121111111211121121112122112111212211122121112212122112112111221111111111111111111111111111", "positions_angstrom": [[3.961, 0.255, 14.117], [4.508, 4.272, 10.935], [0.418, 8.286, 11.16], [3.596, 3.694, 6.774], [5.059, 10.08, 8.594], [7.41, 5.415, 13.411], [1.732, 4.62, 13.14], [10.155, 6.969, 15.708], [10.188, 10.203, 12.668], [1.979, 8.654, 11.021], [6.963, 6.134, 8.361], [6.933, 4.547, 8.652], [9.764, 9.524, 11.234], [4.485, 0.013, 5.384], [6.006, 4.579, 13.242], [4.47, 0.942, 7.898], [3.733, 0.635, 12.532], [0.477, 1.61, 8.041], [4.698, 9.013, 7.446], [1.615, 8.083, 7.233], [4.29, 6.331, 12.445], [10.351, 5.878, 9.503], [4.222, 6.594, 6.727], [10.033, 3.618, 10.828], [7.468, 3.643, 10.95], [10.227, 4.294, 7.383], [6.672, 10.283, 8.76], [4.086, 7.679, 11.646], [3.292, 4.136, 13.279], [5.058, 1.201, 6.38], [8.76, 4.598, 12.923], [3.952, 9.093, 5.982], [9.908, 10.409, 9.875], [4.401, 7.62, 5.446], [2.312, 8.982, 6.024], [0.42, 6.954, 7.16], [1.264, 5.892, 14.058], [8.428, 6.353, 7.659], [4.279, 3.144, 9.785], [5.656, 6.439, 7.469], [0.598, 0.637, 19.032], [4.059, 3.789, 8.322], [3.412, 0.566, 10.95], [3.23, 2.044, 10.342], [7.063, 3.184, 9.468], [4.502, 2.638, 5.93], [7.608, 0.792, 7.862], [0.862, 3.185, 7.858], [8.03, 2.126, 8.733], [7.079, 7.721, 11.21], [2.032, 10.237, 10.7], [0.599, 4.691, 10.327], [9.959, 5.845, 7.899], [2.048, 3.235, 6.758], [8.281, 8.817, 11.242], [10.395, 0.1, 8.295], [6.976, 6.974, 9.767], [1.39, 3.783, 9.285], [3.802, 5.15, 6.126], [4.453, 10.153, 10.087], [2.823, 8.447, 12.457], [8.996, 0.065, 7.432], [0.685, 3.521, 13.73], [4.566, 4.75, 12.478], [0.916, 9.347, 8.034], [8.801, 3.443, 11.788], [5.694, 2.381, 9.681], [5.566, 8.312, 11.478], [6.688, 1.162, 6.545], [1.514, 5.117, 11.579], [2.917, 7.122, 7.642], [7.343, 6.714, 12.456], [9.516, 9.846, 20.79], [1.415, 0.796, 21.493], [6.564, 8.236, 21.281], [6.722, 0.238, 25.616], [5.792, 10.117, 20.788], [5.308, 6.246, 16.416], [8.652, 6.014, 23.976], [5.553, 10.331, 14.201], [9.262, 0.865, 17.372], [9.916, 3.974, 23.235], [4.447, 7.323, 19.026], [3.779, 9.008, 17.822], [2.573, 0.481, 19.907], [9.848, 3.136, 18.613], [2.567, 7.206, 20.499], [8.355, 4.218, 19.739], [0.157, 2.38, 22.247], [5.25, 5.814, 24.486], [9.005, 7.556, 21.856], [5.556, 2.31, 22.706], [7.339, 6.424, 19.448], [3.562, 9.406, 24.444], [5.669, 6.104, 20.663], [10.328, 5.948, 22.537], [7.589, 7.592, 23.27], [3.544, 7.826, 22.104], [1.328, 3.577, 20.844], [7.817, 8.859, 15.798], [6.634, 4.816, 25.46], [7.978, 4.489, 17.52], [0.354, 7.515, 23.74], [5.482, 9.857, 24.426], [1.276, 3.768, 18.728], [3.74, 5.491, 20.99], [7.396, 2.681, 23.527], [6.162, 6.118, 22.652], [6.212, 1.562, 20.813], [8.317, 0.465, 14.51], [1.974, 2.477, 23.361], [0.843, 7.545, 21.26], [2.726, 0.549, 23.189], [6.048, 7.885, 24.596], [3.172, 4.203, 16.872], [8.421, 8.18, 20.035], [0.427, 4.95, 16.94], [6.368, 0.27, 22.809], [4.608, 4.101, 23.463], [9.547, 7.572, 18.459], [3.496, 6.546, 24.988], [2.878, 4.086, 22.279], [1.848, 5.798, 18.904], [0.679, 6.982, 17.471], [8.531, 9.272, 23.888], [9.875, 0.806, 23.331], [9.615, 5.261, 20.711], [8.887, 2.401, 25.566], [2.763, 7.343, 16.968], [1.823, 5.64, 22.954], [4.442, 1.292, 24.013], [9.015, 0.91, 19.552], [4.986, 2.227, 17.584], [8.164, 0.93, 24.447], [3.856, 0.04, 21.585], [10.217, 9.249, 22.653], [8.288, 4.057, 24.661], [7.463, 9.901, 19.4], [4.133, 2.774, 21.26], [4.998, 4.788, 18.82], [2.446, 7.673, 23.744], [1.441, 9.604, 23.492], [5.251, 2.84, 19.523], [10.17, 4.962, 15.077], [0.79, 9.075, 16.83], [3.051, 9.617, 14.771], [3.111, 7.7, 10.284], [9.089, 2.371, 20.913], [0.584, 0.53, 15.075], [8.87, 1.996, 12.417], [1.348, 2.344, 16.989], [2.937, 2.429, 18.996], [0.674, 0.428, 17.096], [7.983, 5.624, 14.908], [6.705, 10.28, 15.698], [3.752, 1.608, 15.047], [9.712, 1.361, 14.002], [2.745, 0.306, 17.41], [6.971, 1.661, 16.228], [4.555, 10.366, 19.221], [9.312, 2.922, 15.35], [3.348, 2.23, 16.802], [4.004, 5.807, 17.549], [7.574, 6.844, 16.905], [5.464, 9.459, 16.845], [1.066, 8.625, 14.389], [2.369, 8.968, 19.388], [7.439, 2.316, 18.816], [8.294, 2.686, 17.051], [6.527, 4.178, 20.696]]}, "structure_after_r2SCAN": {"cell_angstrom": [10.5, 10.5, 31.0], "elements": "Si O O Si Si Si Si O O Si Si O Si O O O O O O Si O O Si O O O O Si O Si O Si O O O O O O Si O O O Si O Si O Si Si O Si O Si Si O O Si O O O O O O O Si O Si O O O O O O O O O O Hf O O O O O O Hf Hf O Hf Hf Hf Hf O Hf O O Hf Hf Hf O O O O O O Hf Hf O O O O O O O Hf O O Hf O O O O O Hf O Hf O O O O O O O Hf O Hf O Hf Hf O O O Hf O Hf Hf O O O O O O O O Nb O Nb O Nb O O O O Nb Nb La O La O O Nb O", "tags": "11100111110010101000110110011010100010101011100001110010100110110111010111121121121111111211121121112122112111212211122121112212122112112111221111111111111111111111111111", "positions_angstrom": [[3.648, 0.126, 14.091], [4.371, 4.23, 10.934], [0.35, 8.224, 11.072], [3.596, 3.694, 6.774], [5.059, 10.08, 8.594], [7.268, 5.3, 13.371], [1.596, 4.595, 13.183], [9.878, 6.779, 15.677], [10.021, 10.045, 12.65], [1.912, 8.597, 10.976], [6.963, 6.134, 8.361], [6.933, 4.547, 8.652], [9.681, 9.439, 11.182], [4.485, 0.013, 5.384], [5.873, 4.474, 13.189], [4.47, 0.942, 7.898], [3.522, 0.594, 12.511], [0.477, 1.61, 8.041], [4.698, 9.013, 7.446], [1.615, 8.083, 7.233], [4.198, 6.286, 12.452], [10.356, 5.881, 9.491], [4.222, 6.594, 6.727], [9.973, 3.635, 10.794], [7.431, 3.611, 10.952], [10.227, 4.294, 7.383], [6.672, 10.283, 8.76], [4.0, 7.622, 11.634], [3.16, 4.119, 13.316], [5.058, 1.201, 6.38], [8.648, 4.481, 12.951], [3.952, 9.093, 5.982], [9.859, 10.373, 9.853], [4.401, 7.62, 5.446], [2.312, 8.982, 6.024], [0.42, 6.954, 7.16], [1.078, 5.859, 14.071], [8.428, 6.353, 7.659], [4.234, 3.107, 9.778], [5.656, 6.439, 7.469], [0.181, 0.334, 19.036], [4.059, 3.789, 8.322], [3.327, 0.513, 10.913], [3.186, 1.984, 10.278], [7.042, 3.178, 9.464], [4.502, 2.638, 5.93], [7.608, 0.792, 7.862], [0.862, 3.185, 7.858], [8.03, 2.126, 8.733], [6.998, 7.657, 11.212], [1.972, 10.167, 10.599], [0.574, 4.682, 10.328], [9.959, 5.845, 7.899], [2.048, 3.235, 6.758], [8.198, 8.742, 11.19], [10.395, 0.1, 8.295], [6.919, 6.946, 9.756], [1.39, 3.783, 9.285], [3.802, 5.15, 6.126], [4.428, 10.131, 10.077], [2.744, 8.415, 12.412], [8.996, 0.065, 7.432], [0.557, 3.492, 13.75], [4.42, 4.698, 12.481], [0.916, 9.347, 8.034], [8.772, 3.368, 11.774], [5.669, 2.382, 9.674], [5.488, 8.242, 11.468], [6.688, 1.162, 6.545], [1.44, 5.102, 11.609], [2.917, 7.122, 7.642], [7.271, 6.614, 12.424], [9.087, 9.534, 20.774], [1.008, 0.47, 21.477], [6.156, 7.915, 21.248], [6.305, -0.091, 25.598], [5.392, 9.806, 20.781], [4.936, 5.948, 16.421], [8.235, 5.685, 23.958], [5.198, 10.097, 14.184], [8.874, 0.62, 17.373], [9.499, 3.645, 23.217], [4.051, 7.031, 19.01], [3.404, 8.749, 17.781], [2.176, 0.183, 19.901], [9.47, 2.926, 18.569], [2.153, 6.928, 20.489], [7.952, 4.007, 19.692], [-0.258, 2.05, 22.237], [4.832, 5.485, 24.468], [8.594, 7.224, 21.841], [5.144, 1.988, 22.7], [6.95, 6.104, 19.422], [3.145, 9.076, 24.426], [5.253, 5.804, 20.664], [9.908, 5.616, 22.555], [7.171, 7.263, 23.252], [3.164, 7.49, 22.095], [0.939, 3.268, 20.818], [7.525, 8.684, 15.748], [6.217, 4.486, 25.442], [7.612, 4.263, 17.45], [-0.063, 7.186, 23.722], [5.065, 9.528, 24.408], [0.907, 3.512, 18.723], [3.331, 5.177, 20.961], [6.979, 2.352, 23.508], [5.751, 5.79, 22.634], [5.852, 1.242, 20.781], [7.838, 0.291, 14.287], [1.557, 2.148, 23.343], [0.46, 7.317, 21.284], [2.309, 0.22, 23.17], [5.63, 7.556, 24.578], [2.726, 3.929, 16.98], [8.018, 7.87, 20.032], [0.076, 4.733, 16.914], [5.95, -0.059, 22.791], [4.191, 3.772, 23.445], [9.132, 7.297, 18.422], [3.078, 6.217, 24.97], [2.473, 3.766, 22.255], [1.448, 5.558, 18.91], [0.322, 6.768, 17.475], [8.114, 8.942, 23.869], [9.458, 0.477, 23.313], [9.24, 4.974, 20.69], [8.47, 2.072, 25.547], [2.41, 7.074, 16.933], [1.406, 5.311, 22.936], [4.025, 0.963, 23.994], [8.577, 0.597, 19.54], [4.611, 1.948, 17.588], [7.747, 0.601, 24.429], [3.458, -0.268, 21.559], [9.808, 8.922, 22.641], [7.871, 3.728, 24.643], [7.048, 9.584, 19.366], [3.749, 2.461, 21.233], [4.633, 4.494, 18.823], [2.028, 7.344, 23.726], [1.024, 9.275, 23.474], [4.898, 2.555, 19.532], [9.931, 4.797, 15.042], [0.459, 8.827, 16.835], [2.682, 9.517, 14.717], [3.048, 7.628, 10.255], [8.712, 2.049, 20.868], [0.108, 0.264, 15.107], [8.869, 1.888, 12.304], [0.952, 2.057, 16.978], [2.528, 2.108, 18.982], [0.292, 0.181, 17.12], [7.744, 5.486, 14.89], [6.35, 10.047, 15.679], [3.432, 1.456, 15.039], [9.328, 1.127, 13.993], [2.376, 0.039, 17.378], [6.65, 1.406, 16.21], [4.164, 10.043, 19.2], [8.979, 2.698, 15.274], [2.975, 1.976, 16.821], [3.641, 5.549, 17.577], [7.204, 6.647, 16.881], [5.123, 9.162, 16.802], [0.774, 8.4, 14.389], [1.968, 8.668, 19.343], [7.068, 2.1, 18.769], [7.967, 2.466, 17.035], [6.151, 3.887, 20.696]]}, "run_times": ["melt and quench of 2 cells with the learned potential PET-MAD, 64 runs (170 atoms): 2,543 to 5,488 s each on 4 vCPUs (AMD EPYC, Intel Xeon).", "r²SCAN relaxation, 128 runs (170 atoms): 110 to 845 s each on 16 vCPUs (AMD EPYC, Intel Xeon).", "HSE06 single point, 4 runs (170 atoms): 463 to 545 s each on 16 vCPUs (AMD EPYC)."]}